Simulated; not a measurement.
{"what": "the Si 2p and O 1s XPS lines at a defect", "defect": "a vacancy of O", "place": "3.4 Å into the amorphous SiO₂ from interface 1, monoclinic HfO₂(001) under amorphous SiO₂", "stack": "monoclinic HfO₂(001) on amorphous SiO₂", "series": ["XPS lines: the O vacancy in a stack of monoclinic HfO₂(001) on amorphous SiO₂, by its depth at interface 1, monoclinic HfO₂(001) under amorphous SiO₂"], "model": "The clean cell has 267 atoms and is 11.5 × 11.6 Å in the plane. It repeats 13 Å of monoclinic HfO₂ and 14 Å of amorphous SiO₂, with no vacuum. The periodic stack has 13 Å of monoclinic HfO₂(001), at its own lattice, and 14 Å of amorphous SiO₂, with two abrupt interfaces and no hydrogen. The glass was melted and quenched between the crystal's faces, with springs to keep the crystal whole, on the learned potential NEP89, and then annealed on the learned potential PET-MAD, while a restraint kept the layers from polarising along the normal. This one was chosen from 8 that r²SCAN relaxed, by their energies, gaps, built-in fields and odd coordinations. r²SCAN aged it by keeping whichever of 377 local disturbances lowered it, and relaxed its atoms and its period. It is one model of many possible local structures.", "method": "XPS binding energies by ΔSCF in VASP 6.6.1, with plane waves to 420 eV and PAW potentials, in the screened hybrid HSE06, the meta-GGA r²SCAN and the GGA PBEsol, each self-consistent. A binding energy is the total energy with one core electron taken from one atom, less the ground state's, with the atoms held. The valence electrons relax about the hole. The hole is spherical and has no spin, and the other core electrons are frozen, so there are no multiplets, spin–orbit splittings, satellites or widths. The structures were relaxed beforehand in our DFT code's HSE06. The runs have the one k-point (¼, ¼, ¼). The electron leaves the cell, and the hole's periodic images are removed by this study's own solution of Komsa and Pasquarello's model, with the layers' calculated optical permittivities. That leaves a lone hole at its nearest interface, with the thick layer on each side going on for ever, and with any layer of under 8.5 Å between them as it is. No layer has free carriers. The defect has the lowest form that a search found near its site, from starts that were built by rule or proposed by learned potentials. It's named as it was built, and its bonds show what it became. Only a few of the added and near atoms have a hole. Most near ones were picked for a bond to an added atom or for the largest change of their potential in our DFT code, so they aren't typical. Each charge has the spin that a search for lower electronic states found in our DFT code, and keeps it with the hole. Of the charges that stayed at the defect, those given are up to three that HSE06 has lowest as the Fermi level crosses the gap of monoclinic HfO₂, with the one at its top, and the neutral one of a bare O vacancy. None under −4 was tried, and those over +4 only for some impurities and added protons. The defect's own images are removed by that model too, with static permittivities, and its cell is lined up with the clean stack at the far atoms. The PAW files are Hf_sv_GW, O and Si_GW. VASP's warning from BRMIX comes once, as a charged cell's run starts from neutral atoms' densities, and is harmless there. Where mixing didn't settle, a run went on by direct minimisation, and any error from FEXCP is that first try's.", "known_errors": "Against measurements, this study's HSE06 values (r²SCAN's at metals) were off on average by 0.32 eV (28.4%) in 55 shifts of atoms at interfaces or defects (with the right sign in 50 of the 51 of 0.3 eV or more), 0.33 eV (12.1%) in 16 shifts between layers (with the right sign in 16 of the 16 of 0.3 eV or more) and 0.42 eV (42% of a typical shift of 1 eV) in 38 lines counted from another element's or from a metal's Fermi level. Our marks are 25% with nine right signs in ten for each of the first two groups, and 0.5 eV for the third. By those, the first misses. Without GeO₂'s values, whose miss led us to change Ge's PAW file, the first group was 0.29 eV (26.6%) off, and the first misses. 49 more measured values have no calculated one. A measured peak's assignment to a bonding is itself often inferred, and some were measured on another shell, as Ga's and Ge's 3d. Of the shifts in the first two groups, Si's 36 were 0.20 eV (10.8%) off; O's 12 were 0.50 eV (32.1%) off. As a test of the frozen core, HSE06's shifts between gas molecules were set against all-electron ΔSCF in PySCF: Si 2p was, on average over 5 shifts, 0.26 eV (12%) too large; O 1s was, on average over 15 shifts, 0.02 eV (1%) off. In r²SCAN, a cell of twice the area moved six shifts in three clean stacks by up to 0.04 eV (4% of a shift of 1 eV), and a 4 × 4 mesh of k-points by up to 0.01. A shift between two layers includes this model's interface dipole. Its error can only be judged from the band offsets, which have the functional's own error too. In our DFT code's HSE06 its barrier for holes from monoclinic HfO₂ into amorphous SiO₂, as a mean over its interfaces, is 0.44 eV (43%) under the median of 2 laboratories' measurements. Over this study's defects the size checks average 0.02, 0.03 and 0.07 eV at charges 0, ±1 and ±2 (about 9, 3 and 6% of the initial-state changes), though far-reaching forms have none. At ±3 and ±4, where few have one, the correction for the defect's images averages 0.4 eV (25%). No higher charge has one, so those are the least sure. ", "notes": ["With the defect in charge +2, Si151 lies 1.9 Å from its own site in the clean stack.", "No value is given where the hole pulls an empty level under the filled ones, and draws electrons into it, which sudden photoemission need not do. That is so in r²SCAN and PBEsol for Si186 in charge +2."], "conventions": "A shift is positive where the binding energy is higher, and counts from a layer's mean line in the clean stack: Si 2p from that of the amorphous SiO₂ and O 1s from that of the monoclinic HfO₂. A mean line is that of the layer's regular inner atoms, with their mean initial state and the mean screening of up to three of them. A shift's initial-state part is that of the core's Kohn–Sham level in the ground state, and its final-state part is the rest, which comes from how the hole is screened. Each binding energy is calculated as a difference from the same line in a gas, and put on an absolute scale by the measured Si 2p at 107.3 eV in SiH₄ (as given in Ozaki, arXiv:1607.05544, 2016) and O 1s at 539.9 eV in H₂O (as given in Huang, J. Chem. Theory Comput., 20, 7990, 2024). A shift uses no measured value. The valence edge of monoclinic HfO₂ is its bulk's, at the layer's middle in the clean stack, in each functional's own bands, and a crystal's includes spin–orbit coupling. Its distance from this cell's last filled level is our DFT code's, with r²SCAN's for PBEsol. A measurement from the Fermi level is higher by that level's height over the edge. An IAO charge is an atom's charge in our DFT code's intrinsic atomic orbitals, in HSE06, without the hole. Atoms keep their numbers in the clean stack. A depth counts from the plane that divides two layers, which an interface's own atoms can lie on either side of. Interface 1 is monoclinic HfO₂(001) under amorphous SiO₂. Interface 2 is monoclinic HfO₂(001) over amorphous SiO₂. Added atoms follow the last. A change is an atom's binding energy with the defect, less its own in the clean stack. Places in Å count from the defect's centre, with z across the layers. A size check is what a cell of twice the area, relaxed again, would add to a line's initial-state part, going by the potential at that atom in our DFT code's HSE06. The values don't include it.", "mean_lines_of_the_clean_stack": [{"line": "O 1s", "layer": "monoclinic HfO₂", "inner_atoms": 50, "of_which_a_hole_counts_in_the_mean": 3, "shift_eV": "the zero", "O 1s binding energy from the valence edge of monoclinic HfO₂, eV": {"HSE06": 527.41, "r²SCAN": 528.12, "PBEsol": 528.53}, "standard_deviation_of_their_initial_state_shifts_in_PBEsol_eV": 0.21, "slope_of_the_layer's_initial_state_shifts_along_z_in_PBEsol_eV_per_nm": 0.04, "part of the line that is screening by the other layers, in the continuum model, eV": 0.05}, {"line": "Si 2p", "layer": "amorphous SiO₂", "inner_atoms": 20, "of_which_a_hole_counts_in_the_mean": 3, "shift_eV": "the zero", "Si 2p binding energy from the valence edge of monoclinic HfO₂, eV": {"HSE06": 100.25, "r²SCAN": 100.96, "PBEsol": 101.05}, "standard_deviation_of_their_initial_state_shifts_in_PBEsol_eV": 0.18, "slope_of_the_layer's_initial_state_shifts_along_z_in_PBEsol_eV_per_nm": 0.07, "part of the line that is screening by the other layers, in the continuum model, eV": -0.1}, {"line": "O 1s", "layer": "amorphous SiO₂", "inner_atoms": 38, "of_which_a_hole_counts_in_the_mean": 3, "shift_eV": {"HSE06": 1.82, "r²SCAN": 1.88, "PBEsol": 1.8}, "O 1s binding energy from the valence edge of monoclinic HfO₂, eV": {"HSE06": 529.23, "r²SCAN": 530.0, "PBEsol": 530.33}, "standard_deviation_of_their_initial_state_shifts_in_PBEsol_eV": 0.17, "slope_of_the_layer's_initial_state_shifts_along_z_in_PBEsol_eV_per_nm": 0.07, "part of the line that is screening by the other layers, in the continuum model, eV": -0.1}], "the_same_atoms_in_the_clean_stack": [{"atom": "Si186", "place": "3.5 Å into the amorphous SiO₂ from interface 1", "bonds_angstrom": {"O142": 1.602, "O192": 1.607, "O231": 1.61, "O218": 1.629}, "iao_charge": 1.86, "Si 2p shift, eV": {"HSE06": 0.09, "r²SCAN": 0.08, "PBEsol": 0.06}, "parts_of_PBEsol's_shift_eV": {"initial_state": 0.16, "final_state": -0.1}}, {"atom": "Si151", "place": "3.2 Å into the amorphous SiO₂ from interface 1", "bonds_angstrom": {"O232": 1.605, "O261": 1.614, "O218": 1.632, "O237": 1.651}, "iao_charge": 1.85, "Si 2p shift, eV": {"HSE06": 0.29, "r²SCAN": 0.27, "PBEsol": 0.24}, "parts_of_PBEsol's_shift_eV": {"initial_state": 0.4, "final_state": -0.16}}, {"atom": "O197", "place": "2.5 Å into the amorphous SiO₂ from interface 1", "bonds_angstrom": {"Si163": 1.603, "Si155": 1.637}, "bond_angles_degrees": [136], "iao_charge": -0.92, "O 1s shift, eV": {"HSE06": 1.42, "r²SCAN": 1.49, "PBEsol": 1.4}, "parts_of_PBEsol's_shift_eV": {"initial_state": -0.12, "final_state": 1.52}}], "with_the_defect": [{"charge": "+2", "net_spin_moment_mu_B": 0, "Fermi levels at which our DFT code's HSE06 has it lowest of the charges that stayed at the defect, in eV over the valence edge of monoclinic HfO₂ where that layer comes nearest, in a gap of 5.68 eV": [0.0, 2.29], "place": "3.4 Å into the amorphous SiO₂ from interface 1", "new_bonds_angstrom": {"O133–Si171": 1.63, "Si151–O197": 1.79}, "broken_bonds_angstrom": {"Hf43–O133": 2.99, "Si171–O248": 2.91}, "atoms_with_a_hole": [{"atom": "Si186", "which": "2.6 Å from the defect's centre", "place": "3.4 Å into the amorphous SiO₂ from interface 1", "bonds_angstrom": {"O192": 1.539, "O142": 1.549, "O231": 1.554}, "bond_angles_degrees": [117, 120, 123], "iao_charge": 1.93, "Si 2p shift, eV": {"HSE06": 2.71}, "change_eV": {"HSE06": 2.62}, "size_check_eV": 0.01}, {"atom": "Si151", "which": "3.5 Å from the defect's centre", "place": "2.9 Å into the amorphous SiO₂ from interface 1", "bonds_angstrom": {"O232": 1.558, "O261": 1.604, "O237": 1.615, "O197": 1.794}, "iao_charge": 1.82, "Si 2p shift, eV": {"HSE06": 1.39, "r²SCAN": 1.33, "PBEsol": 1.23}, "parts_of_PBEsol's_shift_eV": {"initial_state": 1.5, "final_state": -0.27}, "change_eV": {"HSE06": 1.1, "r²SCAN": 1.06, "PBEsol": 0.99}, "parts_of_PBEsol's_change_eV": {"initial_state": 1.1, "final_state": -0.11}, "size_check_eV": 0.03}, {"atom": "O197", "which": "5.3 Å from the defect's centre", "place": "2.9 Å into the amorphous SiO₂ from interface 1", "bonds_angstrom": {"Si163": 1.73, "Si151": 1.794, "Si155": 1.894}, "bond_angles_degrees": [112, 118, 128], "iao_charge": -0.84, "O 1s shift, eV": {"HSE06": 4.37, "r²SCAN": 4.37, "PBEsol": 4.13}, "parts_of_PBEsol's_shift_eV": {"initial_state": 3.04, "final_state": 1.09}, "change_eV": {"HSE06": 2.95, "r²SCAN": 2.89, "PBEsol": 2.73}, "parts_of_PBEsol's_change_eV": {"initial_state": 3.17, "final_state": -0.44}, "size_check_eV": 0.08}], "near_atoms_angstrom": {"O142": [-2.08, 0.42, -1.39], "Si186": [-2.33, 1.09, -0.02], "O261": [1.48, -2.53, 0.95], "O231": [-1.86, 2.56, 0.14], "O192": [-3.0, 0.3, 1.12], "O248": [-0.88, -1.48, -2.73], "O237": [2.54, -1.83, -1.37], "Si151": [1.79, -3.0, -0.56], "O136": [-2.47, -2.3, 1.11], "O145": [1.65, 0.13, -3.19], "O257": [-0.84, 2.67, 2.49], "O232": [0.53, -3.46, -1.34], "Si179": [-3.06, -1.11, 2.0], "Si189": [-0.76, -3.0, -2.25], "Si171": [-2.31, 1.06, -2.89], "O225": [-2.09, -0.81, 3.23], "Si152": [2.34, -1.3, -2.89], "O197": [2.79, -4.49, -0.56]}, "PBEsol's initial-state changes of the near atoms' lines, with no hole, eV": {"O142 1s": 2.52, "Si186 2p": 2.52, "O261 1s": 1.08, "O231 1s": 2.54, "O192 1s": 2.55, "O248 1s": -1.09, "O237 1s": 0.9, "Si151 2p": 1.1, "O136 1s": 1.03, "O145 1s": 0.54, "O257 1s": 1.36, "O232 1s": 0.73, "Si179 2p": 1.34, "Si189 2p": -0.08, "Si171 2p": 0.94, "O225 1s": 1.21, "Si152 2p": 0.35}}, {"charge": "0", "net_spin_moment_mu_B": 0, "Fermi levels at which our DFT code's HSE06 has it lowest of the charges that stayed at the defect, in eV over the valence edge of monoclinic HfO₂ where that layer comes nearest, in a gap of 5.68 eV": [2.31, 5.68], "place": "3.4 Å into the amorphous SiO₂ from interface 1", "new_bonds_angstrom": {"Si151–Si186": 2.6}, "atoms_with_a_hole": [{"atom": "Si186", "which": "1.3 Å from the defect's centre", "place": "3.5 Å into the amorphous SiO₂ from interface 1", "bonds_angstrom": {"O142": 1.618, "O192": 1.621, "O231": 1.63, "Si151": 2.604}, "iao_charge": 1.4, "Si 2p shift, eV": {"HSE06": -0.53, "r²SCAN": -0.59, "PBEsol": -0.52}, "parts_of_PBEsol's_shift_eV": {"initial_state": 0.16, "final_state": -0.68}, "change_eV": {"HSE06": -0.62, "r²SCAN": -0.67, "PBEsol": -0.58}, "parts_of_PBEsol's_change_eV": {"initial_state": 0.0, "final_state": -0.58}, "size_check_eV": -0.01}, {"atom": "Si151", "which": "1.4 Å from the defect's centre", "place": "3.2 Å into the amorphous SiO₂ from interface 1", "bonds_angstrom": {"O232": 1.616, "O261": 1.634, "O237": 1.675, "Si186": 2.604}, "iao_charge": 1.4, "Si 2p shift, eV": {"HSE06": -0.36, "r²SCAN": -0.44, "PBEsol": -0.37}, "parts_of_PBEsol's_shift_eV": {"initial_state": 0.35, "final_state": -0.72}, "change_eV": {"HSE06": -0.65, "r²SCAN": -0.71, "PBEsol": -0.61}, "parts_of_PBEsol's_change_eV": {"initial_state": -0.05, "final_state": -0.56}, "size_check_eV": 0.0}, {"atom": "O197", "which": "5.9 Å from the defect's centre", "place": "2.5 Å into the amorphous SiO₂ from interface 1", "bonds_angstrom": {"Si163": 1.602, "Si155": 1.636}, "bond_angles_degrees": [133], "iao_charge": -0.92, "O 1s shift, eV": {"HSE06": 1.42, "r²SCAN": 1.49, "PBEsol": 1.4}, "parts_of_PBEsol's_shift_eV": {"initial_state": -0.13, "final_state": 1.53}, "change_eV": {"HSE06": 0.0, "r²SCAN": 0.0, "PBEsol": 0.0}, "parts_of_PBEsol's_change_eV": {"initial_state": -0.01, "final_state": 0.01}, "size_check_eV": -0.01}], "near_atoms_angstrom": {"Si186": [-1.16, 0.66, 0.06], "Si151": [0.67, -1.17, -0.17], "O142": [-1.82, 0.86, -1.4], "O261": [1.0, -1.84, 1.28], "O237": [2.02, -0.89, -1.13], "O231": [-1.03, 2.21, 0.54], "O192": [-2.37, 0.01, 0.92], "O232": [0.03, -2.38, -1.03], "O248": [-1.28, -1.14, -2.87], "Si171": [-1.99, 0.41, -2.9], "Si189": [-1.02, -2.67, -2.21], "Si152": [2.19, -0.98, -2.75], "Si179": [-2.91, -1.14, 1.9], "O145": [1.58, 0.37, -3.43], "O136": [-2.63, -2.57, 1.2], "O225": [-2.02, -1.03, 3.23], "Si153": [0.85, -3.17, 2.25], "O197": [2.82, -5.16, -0.9]}, "PBEsol's initial-state changes of the near atoms' lines, with no hole, eV": {"Si186 2p": 0.0, "Si151 2p": -0.05, "O142 1s": 0.04, "O261 1s": 0.06, "O237 1s": 0.0, "O231 1s": 0.02, "O192 1s": 0.03, "O232 1s": -0.02, "O248 1s": -0.09, "Si171 2p": 0.04, "Si189 2p": 0.0, "Si152 2p": 0.05, "Si179 2p": -0.01, "O145 1s": -0.01, "O136 1s": -0.04, "O225 1s": 0.01, "Si153 2p": 0.09}}], "agreement_of_the_functionals_on_the_changes": {"margin": 0.1, "all methods": {"on_each_atom's_sign": {"agree": 4, "disagree": 0, "too_close_to_tell": 1}, "on_each_pair's_order": {"agree": 9, "disagree": 0, "too_close_to_tell": 1}}, "r²SCAN against HSE06": {"on_each_atom's_sign": {"agree": 4, "disagree": 0, "too_close_to_tell": 1}, "on_each_pair's_order": {"agree": 9, "disagree": 0, "too_close_to_tell": 1}, "mean_difference": -0.042, "mean_absolute_difference_as_percent_of_the_mean_size": 3.9, "mean_absolute_difference_in_changes_between_atoms_as_percent_of_their_mean_size": 1.6}, "PBEsol against HSE06": {"on_each_atom's_sign": {"agree": 4, "disagree": 0, "too_close_to_tell": 1}, "on_each_pair's_order": {"agree": 9, "disagree": 0, "too_close_to_tell": 1}, "mean_difference": -0.05, "mean_absolute_difference_as_percent_of_the_mean_size": 7.7, "mean_absolute_difference_in_changes_between_atoms_as_percent_of_their_mean_size": 7.5}}, "median minutes for one hole on 32 CPUs, with each functional starting from the last one's orbitals": {"PBEsol": 7.4, "r²SCAN": 8.2, "HSE06": 41.9}, "run_times": ["single points of the ground state in VASP, in PBEsol, then r²SCAN, then HSE06, 3 runs (266 to 267 atoms): 3,636 to 6,776 s each on 32 vCPUs (AMD EPYC).", "single points with a core hole in VASP, in PBEsol, then r²SCAN, then HSE06, 18 runs (266 to 267 atoms): 2,297 to 13,691 s each on 32 vCPUs (AMD EPYC, Intel Xeon).", "single points with a core hole in VASP, in PBEsol, then r²SCAN (266 atoms): 3,142 s on 32 vCPUs (AMD EPYC)."]}